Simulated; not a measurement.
{"formula": "FeCl2·2H2O", "space_group": "C2/m", "property": "orbital make-up of the electronic states", "method": {"name": "r²SCAN+U+rVV10 (U = 2.5 eV on Fe), with Löwdin's projections of the states", "program": "our DFT code", "known_error": "In our tests on eleven compounds of Cr to Ni, VASP's U, which acts on other orbitals than our DFT code's, gave the d states 1 to 9 points more of the valence edge, in one made the lowest empty state another band's, and moved the d states' centre up by up to 0.4 eV and the anion's p down by up to 0.6 in the five where those were compared, while another choice of orbitals often changes a share by 10 to 60% of itself."}, "notes": ["Our DFT code projects the states on free atoms' orbitals, made orthogonal by Löwdin's method, and our own script averages over energy, so counts and shares are approximate.", "A shell's centre is the mean energy of the middle 80% of its filled states, over all its element's atoms, and its marks are the means around their 10% and 90% points. Its count includes its share of the bonds, so a formally empty shell has one too.", "What a shell has below the lowest energy that is counted, as in the 2s bands of N, O and F, is left out, so its count can be short.", "Energies are from the valence-band top, and states are counted down to −12 eV. A shell may have gaps between its marks, so its centre is a mean and needn't be a level. Weight in a distant band can pull a mark far out, and the centre too.", "The U lowers the filled states of the shell that it acts on and raises the empty ones, so these figures depend on its size.", "The shares of the highest filled and the lowest empty state are means over any states that are degenerate with them. Those within 0.3 eV can differ, since a flatter band nearby can outweigh that state.", "The rest of the states lies in shells that aren't named, such as most elements' outer s, or in no orbital, as between the atoms. Most metals' empty p shells aren't projected on, so their neighbours' counts and shares take in part of that weight.", "The remaining notes are on the crystal's structure and ground state.", "In our tests on oxides, the gap in r²SCAN with a U missed measured ones by 0.5 eV on average, and was about as often too wide as too narrow.", "r²SCAN+U+rVV10 can choose the wrong magnetic order, or give one to a crystal that really has none."], "caution": "The crystal's structure or ground state is in some doubt; see the notes after the results.", "structure": {"cell": {"a": 7.184, "b": 8.418, "c": 3.634, "beta": 97.61}, "sites": [["Fe", "2a", 0, 0, 0], ["O", "4g", 0, 0.2437, 0], ["H", "8j", 0.0841, 0.3121, 0.1629], ["Cl", "4i", 0.2442, 0, 0.5521]], "relaxed_in": "r²SCAN+U+rVV10 (U = 2.5 eV on Fe)", "starting_structure": "a measured one from the Crystallography Open Database"}, "values": {"filled_shells": {"Fe 3d": {"electrons_per_atom": 6.2, "centre_eV": -3.33, "lower_mark_eV": -5.4, "upper_mark_eV": -0.3}, "O 2p": {"electrons_per_atom": 5.1, "centre_eV": -5.69, "lower_mark_eV": -8.9, "upper_mark_eV": -2.4}, "H 1s": {"electrons_per_atom": 0.4, "centre_eV": -8.46, "lower_mark_eV": -9.0, "upper_mark_eV": -4.8}, "Cl 3p": {"electrons_per_atom": 5.6, "centre_eV": -2.69, "lower_mark_eV": -4.4, "upper_mark_eV": -1.5}}, "shares_within_0.3_eV_of_the_valence_band_top_percent": {"Fe 3d": 90, "Cl 3p": 8, "the rest": 1}, "shares_within_0.3_eV_of_the_conduction_band_bottom_percent": {"Fe 3d": 95, "H 1s": 1, "Cl 3p": 1, "O 2p": 1, "the rest": 2}, "shares_of_the_highest_filled_state_percent": {"Fe 3d": 93, "Cl 3p": 6, "the rest": 1}, "shares_of_the_lowest_empty_state_percent": {"Fe 3d": 93, "H 1s": 2, "Cl 3p": 1, "the rest": 4}}, "ground_state": {"method": "r²SCAN+U+rVV10", "program": "our DFT code", "energy_above_hull_meV_per_atom": 0, "magnetic_order": "antiferromagnetic"}, "notes_on_the_results": {"notes": ["The remaining notes are on the crystal's structure and ground state.", "The electrons with a U may settle in several states, and this is the lowest that a search found in this cell."]}, "run_times": {"this_property": ["Our DFT code, r²SCAN+U+rVV10 single point with density of states (18 atoms, 84 k-points, 840-point k-mesh for the density of states, spin-polarised): 26 s on 16 vCPUs (AMD EPYC)."]}}